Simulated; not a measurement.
{"formula": "IrGe", "space_group": "Pnma", "property": "relaxed structure and ground state", "method": {"name": "revPBE", "program": "dft", "in_general": "The crystal is relaxed with density functional theory in a plane-wave PAW code, using revPBE, a GGA functional, with spin. DFT starts from a learned potential's guess (PET-MAD or PET-OMat) where that lies near the starting structure, and from the starting structure too where the guess goes far. A few collinear magnetic orders are tried wherever a moment survives, and the relaxation keeps the starting symmetry unless such an order lowers it. All this is at 0 K, for perfectly ordered crystals, without zero-point energy, spin–orbit coupling, a Hubbard U or long-range dispersion forces."}, "structure": {"cell": {"a": 5.624, "b": 3.624, "c": 6.362}, "sites": [["Ir", "4c", 0.0019, 0.25, 0.2091], ["Ge", "4c", 0.1935, 0.25, 0.5785]], "relaxed_in": "revPBE", "starting_structure": "a measured one from the Crystallography Open Database", "before_relaxation": {"space_group": "Pnma", "cell": {"a": 5.611, "b": 3.49, "c": 6.281}, "sites": [["Ir", "4c", 0.01, 0.25, 0.192], ["Ge", "4c", 0.185, 0.25, 0.59]]}}, "values": {"volume_Å3_per_atom": 16.21, "density_g_per_cm3": 13.57, "formation_energy_eV_per_atom": -0.289, "band_gap_eV": 0.0, "magnetic_order": "none"}, "measured": ["Measured at an unlisted temperature: a = 5.611 Å, b = 3.490 Å and c = 6.281 Å (Wyckoff, Crystal Structures, volume 1, 1963; COD 9008933). The relaxed volume is 5.4% larger. In the measured cell, the relaxed fractional coordinates put every atom within 0.12 Å of its measured place."], "notes_on_the_results": {"notes": ["Relaxed IrGe: space group Pnma, 8 atoms in the primitive cell, 16.21 Å³ per atom, 13.57 g/cm³", "Neighbours: Ir has 6 Ge at 2.51 to 2.63 Å and 2 Ir at 2.86 Å. Ge has 6 Ir at 2.51 to 2.63 Å and 2 Ge at 3.00 Å.", "Formation energy: −0.289 eV per atom, from fcc Ir (space group Fm-3m) and Ge (space group Fd-3m).", "Magnetism: no moments. No lower state came from starting with parallel spins.", "Band gap (revPBE): none, so it is a metal. The density of states at the Fermi level, averaged over about 0.1 eV, is 0.58 per eV per atom."]}, "run_times": {"this_calculation": ["revPBE single point, 5 runs (8 atoms): from 6 s (240 k-points, light settings) to 12 s (700 k-points) on 4 vCPUs (AMD EPYC), summing to 42 s.", "revPBE relaxation (8 atoms, 320 k-points, 7 steps): 16 s on 4 vCPUs (AMD EPYC).", "revPBE single point with band energies (8 atoms, 360 k-points, bands at 300 k-points): 16 s on 4 vCPUs (AMD EPYC).", "Together these used 4.9 vCPU-minutes."]}}